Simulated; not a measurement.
{"formula": "CaV2O6", "space_group": "C2/m", "property": "point defect", "of": {"defect": "Mo on V's site"}, "method": {"name": "DD-RSH-CAM supercell at one k-point, with the atoms held where r²SCAN left them after a search in PBEsol, and corrected for its size", "program": "VASP 6.6.1, with our DFT code for the band gap and the permittivities, and pydefect 0.10.1 for the correction", "known_error": "Seventeen donors' levels were 0.19 eV from measured ones on average, but the six deeper than 0.1 eV were 0.4 off and the worst 1.7."}, "notes": ["Charges from +1 to −1 were calculated, in a supercell of 54 atoms whose images lie 9.5 Å apart. There, at one mean-value k-point, away from Γ, VASP relaxed nine defect structures with PBEsol, and then, with r²SCAN, the best at each charge that the defect held. A relaxation stops, often at its first step in the second functional, once it is predicted to gain under 4 meV more in the first or 8 meV in the second, and that gain is counted. One that runs out of steps may have up to 50 meV left. The size correction (after Kumagai and Oba) uses a static permittivity of 7.4 to 17.5 by axis.", "VASP then ran DD-RSH-CAM on three of the defect's structures and on the perfect cell, with the atoms held. Those are the states that were stable in r²SCAN or might become so, and the hybrid hasn't tested any other charge. The valence-band top is the perfect cell's highest level, moved by r²SCAN's step from its k-point to the true top, and the gap of 6.4 eV is DD-RSH-CAM's by our DFT code. DD-RSH-CAM's share of exact exchange falls from 100% at short range to 27% at long range, which is the inverse of the crystal's electronic permittivity, and is half way between at 0.4 Å. Where a band edge is made of d levels whose shell isn't full, DD-RSH-CAM's gap can be far too wide: by 1 to 3 eV in the monoxides from MnO to NiO (Liu et al., 2020, J. Phys.: Condens. Matter 32, 015502). In our tests it is 0.7 eV too wide in TiO₂, whose shell is empty, and in LiCoO₂, whose cobalt has no moment, it is 6.5 eV where HSE06 gives 4.2.", "Where Mo has a partly filled d or f shell, its levels are less sure, since its structures and spins are r²SCAN's, and a hybrid too can misplace such a shell.", "Only the nearest neighbours are listed, so longer bonds may be left out.", "The remaining notes are on the crystal's structure and ground state.", "In our tests on thirteen oxides of pentavalent V, the gap in r²SCAN was from 13% narrower than the measured one to 30% wider, and more often wider."], "caution": "Some of these results are doubtful; see the notes after them.", "values": {"host_band_gap_eV": 6.41, "stable_charges": [1, 0], "transition_levels": [{"charges": "+1/0", "above_valence_band_eV": 4.42, "below_conduction_band_eV": 1.99}]}, "structure": {"cell": {"a": 10.114, "b": 3.636, "c": 7.131, "beta": 103.5}, "sites": [["Ca", "2a", 0, 0, 0], ["V", "4i", 0.2362, 0, 0.6712], ["O", "4i", 0.0902, 0, 0.7284], ["O", "4i", 0.246, 0, 0.3964], ["O", "4i", 0.3601, 0, 0.874]], "relaxed_in": "r²SCAN", "starting_structure": "a calculated one from the Materials Project"}, "ground_state": {"method": "r²SCAN", "program": "our DFT code", "energy_above_hull_meV_per_atom": 0, "magnetic_order": "none"}, "notes_on_the_results": {"notes": ["As the Fermi level rises through the gap, the defect's charge goes from +1 to 0. (+1/0) lies 4.42 eV above the valence-band top and 1.99 eV below the conduction-band bottom. No negative state was found to be stable in the gap (though the crossing (0/−1) lies only 0.41 eV inside the conduction band).", "Counting from the valence-band top, the study from r²SCAN's energies, in HSE06's gap of 4.5 eV, has (+1/0) at 3.32 eV. That puts (+1/0) 1.18 eV below HSE06's conduction-band bottom.", "At a charge of +1, it has 5 O at 1.69 to 2.03 Å, where V had 5 O at 1.62 to 1.99 Å. At a charge of 0, with one unpaired electron and 58% of the atoms' spin on one Mo, it has 5 O at 1.72 to 2.03 Å, where V had 5 O at 1.62 to 1.99 Å.", "At a charge of 0, DD-RSH-CAM leaves a force of 2.2 eV/Å, net of any in the perfect cell, on an atom, so that state might gain up to some tenths of an eV by relaxing.", "The remaining notes are on the crystal's structure and ground state.", "Only estimates put some other structures of this formula higher, so one may still be lower. They rest partly on stored DFT results in our DFT code's r²SCAN and our DFT code's r²SCAN+rVV10, shifted by a fit to the scale of our DFT code's r²SCAN, and partly on a structure that a learned potential relaxed, and DFT didn't."]}, "run_times": {"this_property": ["Our DFT code, r²SCAN DFPT permittivity and Born charges with their ground state (9 atoms, 100 k-points, 100-point k-mesh for the density and further k-points of its own for the field's response): 8 s on 16 vCPUs (AMD EPYC).", "Our DFT code, RPA@r²SCAN dielectric matrix at one q-point with its ground state (9 atoms, 9 k-points, 1,145 empty bands, 150 eV screening cutoff): 27 s on 16 vCPUs (Intel Xeon).", "Our DFT code, DD-RSH-CAM single point (9 atoms, 50 k-points): 37 s on 16 vCPUs (Intel Xeon).", "Our DFT code, DD-RSH-CAM's screened stand-in single point with band energies (9 atoms, 50 k-points, bands at 4 k-points): 39 s on 16 vCPUs (AMD EPYC).", "Our DFT code, r²SCAN single point (9 atoms, 100 k-points): 4 s on 4 vCPUs (AMD EPYC 9R45).", "Our DFT code, HSE06 single point with band energies (9 atoms, 50 k-points, bands at 4 k-points): 35 s on 16 vCPUs (AMD EPYC).", "Our DFT code, r²SCAN single point with band energies (9 atoms, 162 k-points, bands at 4 k-points): 9 s on 4 vCPUs (AMD EPYC).", "Our DFT code, r²SCAN DFPT Γ-point phonons, permittivity and Born charges with their ground state (9 atoms, 100 k-points, 100-point k-mesh for the density and further k-points of its own for the field's response): 62 s on 4 vCPUs (Intel Xeon Platinum 8488C).", "pydefect, finite-size charge corrections, 11 runs: 2 to 3 s each on 4 vCPUs (AMD EPYC), summing to 29 s.", "Its runs, timed or not, include those on the perfect crystal, and the semilocal search for the defect's structures."]}}